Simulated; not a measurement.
{"material": "I4₁/amd WB(001) on I4/m Hf₅Te₄(110)", "family": "joints between two conductors", "design": {"substrate": "Hf5Te4", "film": "WB", "fit": 1}, "method": "One abrupt interface between two stoichiometric slabs in vacuum, at 0 K, with the film strained to the substrate. Indices are on the axes of each space group's standard setting. Each crystal was relaxed beforehand in r²SCAN+rVV10 in VASP. The learned potential PET-MAD ranked its faces and endings, and with D3 chose the arrangement, and but for magnetic metals and some other magnets set the film's thinning and inner displacements and each slab's far face, which DFT holds as they are. r²SCAN+rVV10 in our DFT code (PAW, 480 eV, dipole correction) relaxed up to 6 Å on each side of the interface, and the same atoms of each slab alone, for up to three pairs of endings. The values are those of the pair with the highest work of separation less the cost of its two cuts, which is the potential's less what the bare slabs gain in DFT.", "check_against_measurements": {"summary": "The works were compared with published values for 30 pairs. The 6 pairs of solid elements, whose values rest on estimated surface energies, were 0.27 J/m² off (root mean square), but the 24 of a metal on a carbide, nitride or boride, mostly measured as liquid drops and then raised by 28% (the median by which the solid metals' calculated surface energies exceed their liquids' measured surface tensions), were 1.3 J/m² too high on average, and their differences hardly beat predicting none (1.15 against 1.26 J/m²). The work functions of 41 faces, nearly all of elements, were 0.31 eV off, and 0.11 eV too low on average. Works between other compounds, and the distance, are unchecked. About a fifth of the library was added after this comparison: most of its magnets, ordered alloys and semimetals, every crystal of over 24 atoms, and those with Pr, Nd or a noble gas.", "properties": {"work of separation": {"bar": "missed, with an error in a change of 1.18 J/m², against a bar of 0.45 and 1.44 for predicting no change", "least_change_taken_as_resolved": "1.45 J/m²"}, "contact potential": {"bar": "missed, with an error in a change of 0.41 eV, against a bar of 0.30 and 0.82 for predicting no change", "least_change_taken_as_resolved": "0.45 eV"}}}, "warnings": ["Nothing tests how far the two crystals would react in time, or whether this interface could be grown. Other faces, endings or oxygen contents can give very different values."], "substrate": {"formula": "Hf5Te4", "space_group": "I4/m", "lattice_lengths_A": [10.664, 10.664, 3.773], "face": "(110)", "cells_in_the_ending": 1, "outer_planes_before_relaxing": "HfTe, Te at 0.8 Å, Hf at 2.1 Å, Hf at 2.5 Å", "on_the_relaxed_bare_face": "each element's outermost atom lies at a depth of 0.0 Å for Te and 0.4 Å for Hf", "bare_work_function_eV": 3.52}, "film": {"formula": "WB", "space_group": "I4_1/amd", "lattice_lengths_A": [3.123, 3.123, 16.836], "face": "(001)", "cells_in_the_ending": 1, "outer_planes_before_relaxing": "B, W at 0.7 Å, W at 2.5 Å", "on_the_relaxed_bare_face": "each element's outermost atom lies at a depth of 0.0 Å for B and 0.5 Å for W", "note": "The lattice lengths are the unstrained crystal's, and the bare levels the strained film's.", "bare_work_function_eV": 4.65}, "fit": "9 cells of WB(001) on 3 of Hf₅Te₄(110), with [310] along [1-13], in 85.4 Å² and 162 atoms; the film is strained by +2.0% and −4.7% in the plane and +1.4% along its normal", "values": {"work_of_separation_J_per_m2": 1.9, "shortest_distance_across_A": 2.47, "contact_potential_eV": 1.13}, "standard_errors": {}, "definitions": {"work_of_separation_J_per_m2": "The energy to part the interface into two relaxed slabs, with the film still strained.", "shortest_distance_across_A": "The shortest distance between an atom of the substrate and one of the film.", "contact_potential_eV": "The film's work function less the substrate's, on the bare faces that join."}, "search": ["the learned potential PET-MAD, with D3's dispersion, relaxed 32 placings, and has a work of separation of 2.00 J/m² for this one", "Hf₅Te₄ ends, before relaxing and in one cell of its face, in HfTe, Te at 0.8 Å, Hf at 2.1 Å, Hf at 2.5 Å", "WB ends, before relaxing and in one cell of its face, in B, W at 0.7 Å, W at 2.5 Å"], "other_endings": [], "bonding": "shortest distance across 2.47 Å (B–Hf, the film's atom first); contacts within 1.17 times their covalent radii and 0.7 Å of both atoms' shortest: B–Hf 8.2 per nm² at 2.47–3.02 Å, W–Hf 4.7 per nm² at 2.69–3.11 Å, W–Te 5.9 per nm² at 2.78–3.40 Å", "structure": {"cell_A": [[5.66, 7.541, 0.0], [-5.66, 7.541, 0.0], [0.0, 0.0, 40.32]], "symbols": "Te Hf Te Hf Hf Hf Te Hf Te Te Hf Te Hf Hf Hf Te Hf Te Te Hf Te Hf Hf Hf Te Hf Te Te Hf Te Hf Hf Hf Te Hf Te Te Hf Te Hf Hf Hf Te Hf Te Te Hf Te Hf Hf Hf Te Hf Te B W W B B W W B B W W B B W W B B W W B B W W B B W W B B W W B B W W B B W W B B W W B B W W B B W W B B W W B B W W B B W W B B W W B B W W B B W W B B W W B B W W B B W W B B W W B B W W B B W W B B W W B B W W B", "substrate_atoms": 54, "positions_from_the_learned_potential_A": [[-0.0, 13.38, 7.06], [-0.0, 7.97, 7.48], [1.89, 10.1, 7.78], [-3.77, 5.09, 9.16], [-1.89, 7.53, 9.67], [0.0, 9.97, 10.03], [0.0, 12.54, 11.38], [-3.77, 7.1, 12.05], [1.89, 9.3, 12.16], [-3.77, 5.78, 14.62], [1.89, 7.98, 14.73], [-0.0, 10.09, 15.26], [0.01, 12.65, 16.7], [-0.01, 7.53, 17.15], [1.87, 10.01, 17.46], [1.84, 12.5, 18.94], [0.13, 14.71, 19.81], [0.06, 9.28, 19.54], [1.89, 5.84, 7.06], [-3.78, 7.97, 7.48], [-1.89, 10.1, 7.78], [3.77, 5.09, 9.16], [-0.0, 15.07, 9.67], [-3.77, 9.97, 10.03], [1.89, 5.0, 11.38], [3.77, 7.1, 12.05], [-1.89, 9.3, 12.16], [3.77, 5.78, 14.62], [-1.89, 7.98, 14.73], [1.89, 2.55, 15.35], [1.87, 5.14, 16.74], [-3.75, 7.54, 17.21], [-1.81, 10.04, 17.49], [-1.84, 12.62, 18.9], [1.89, 7.08, 19.82], [-3.76, 9.56, 19.46], [-1.89, 5.84, 7.06], [3.77, 7.97, 7.48], [-0.0, 2.56, 7.78], [-0.0, 5.09, 9.16], [1.88, 7.53, 9.67], [3.77, 9.97, 10.03], [-1.89, 5.0, 11.38], [0.0, 7.1, 12.05], [-0.0, 1.76, 12.16], [0.0, 5.78, 14.62], [0.0, 0.44, 14.73], [-1.89, 2.55, 15.29], [-1.88, 5.11, 16.74], [3.78, 7.57, 17.15], [-0.05, 2.5, 17.5], [-0.03, 5.04, 19.0], [-2.13, 7.18, 19.82], [3.73, 9.45, 19.55], [-1.93, 4.86, 33.26], [1.53, 12.82, 32.76], [-1.93, 4.86, 30.92], [3.41, 10.31, 30.26], [2.47, 11.57, 29.18], [0.27, 11.98, 28.48], [2.47, 11.56, 26.69], [-0.99, 3.61, 25.97], [3.41, 10.3, 24.93], [1.23, 10.73, 24.23], [3.43, 10.31, 22.28], [1.21, 10.75, 21.93], [0.58, 6.54, 33.26], [-1.62, 6.96, 32.76], [0.59, 6.54, 30.92], [0.27, 4.44, 30.26], [-0.67, 5.7, 29.18], [-2.87, 6.12, 28.48], [-0.67, 5.7, 26.68], [1.54, 5.28, 25.96], [0.27, 4.46, 24.9], [-1.94, 4.84, 24.21], [0.27, 4.45, 22.33], [-1.92, 4.89, 21.81], [3.1, 8.21, 33.26], [0.9, 8.63, 32.76], [3.1, 8.21, 30.92], [2.78, 6.12, 30.26], [1.84, 7.38, 29.18], [-0.36, 7.79, 28.48], [1.85, 7.37, 26.69], [4.04, 6.96, 25.95], [2.8, 6.11, 24.91], [0.61, 6.55, 24.23], [2.81, 6.1, 22.35], [0.58, 6.55, 21.9], [-0.05, 2.35, 33.26], [3.41, 10.31, 32.76], [-0.04, 2.35, 30.92], [5.3, 7.8, 30.26], [4.36, 9.05, 29.18], [2.16, 9.47, 28.48], [4.36, 9.05, 26.69], [-4.76, 8.63, 25.96], [5.29, 7.8, 24.92], [3.07, 8.23, 24.23], [5.29, 7.8, 22.46], [3.07, 8.19, 21.9], [2.47, 4.03, 33.26], [0.27, 4.44, 32.76], [2.47, 4.02, 30.92], [-3.5, 9.47, 30.26], [1.21, 3.19, 29.18], [-0.99, 3.61, 28.48], [1.21, 3.19, 26.69], [-2.25, 10.31, 25.97], [-3.51, 9.46, 24.94], [-0.04, 2.37, 24.25], [-3.52, 9.48, 22.22], [-0.05, 2.34, 21.95], [-0.67, 13.24, 33.26], [2.79, 6.12, 32.76], [-0.67, 13.24, 30.92], [-0.99, 11.15, 30.26], [-1.93, 12.4, 29.18], [1.53, 5.28, 28.48], [-1.92, 12.4, 26.68], [0.28, 11.98, 25.96], [-0.98, 11.14, 24.9], [2.46, 4.0, 24.24], [-1.0, 11.16, 22.41], [2.47, 4.04, 21.9], [-3.82, 7.38, 33.26], [5.3, 7.8, 32.76], [-3.82, 7.38, 30.92], [1.53, 12.82, 30.26], [0.58, 14.08, 29.18], [4.05, 6.96, 28.48], [0.59, 14.08, 26.68], [-2.87, 6.12, 25.95], [1.54, 12.82, 24.92], [-0.64, 13.23, 24.22], [1.54, 12.81, 22.22], [-0.66, 13.25, 21.85], [-1.3, 9.05, 33.26], [-3.5, 9.47, 32.76], [-1.3, 9.05, 30.92], [-1.62, 6.96, 30.26], [-2.56, 8.21, 29.18], [-4.76, 8.63, 28.48], [-2.56, 8.2, 26.69], [-0.36, 7.79, 25.96], [-1.61, 6.95, 24.93], [-3.82, 7.37, 24.19], [-1.6, 6.94, 22.47], [-3.84, 7.36, 21.76], [1.21, 10.73, 33.26], [-0.99, 11.15, 32.76], [1.21, 10.73, 30.92], [0.9, 8.63, 30.26], [-0.04, 9.89, 29.18], [-2.24, 10.31, 28.48], [-0.05, 9.89, 26.69], [2.15, 9.47, 25.97], [0.88, 8.64, 24.93], [-1.32, 9.05, 24.24], [0.85, 8.68, 22.28], [-1.35, 9.03, 21.91]], "relaxed_positions_A": [[-0.0, 13.38, 7.06], [-0.0, 7.97, 7.48], [1.89, 10.1, 7.78], [-3.77, 5.09, 9.16], [-1.89, 7.53, 9.67], [0.0, 9.97, 10.03], [0.0, 12.54, 11.38], [-3.77, 7.1, 12.05], [1.89, 9.3, 12.16], [-3.77, 5.78, 14.62], [1.89, 7.98, 14.73], [0.0, 10.1, 15.29], [0.01, 12.65, 16.71], [-0.02, 7.54, 17.18], [1.86, 10.02, 17.48], [1.84, 12.47, 18.93], [0.18, 14.65, 19.8], [0.06, 9.26, 19.59], [1.89, 5.84, 7.06], [-3.78, 7.97, 7.48], [-1.89, 10.1, 7.78], [3.77, 5.09, 9.16], [-0.0, 15.07, 9.67], [-3.77, 9.97, 10.03], [1.89, 5.0, 11.38], [3.77, 7.1, 12.05], [-1.89, 9.3, 12.16], [3.77, 5.78, 14.62], [-1.89, 7.98, 14.73], [1.9, 2.55, 15.39], [1.86, 5.14, 16.75], [-3.73, 7.54, 17.21], [-1.79, 10.05, 17.53], [-1.86, 12.65, 18.9], [1.87, 7.05, 19.85], [-3.76, 9.54, 19.48], [-1.89, 5.84, 7.06], [3.77, 7.97, 7.48], [-0.0, 2.56, 7.78], [0.0, 5.09, 9.16], [1.88, 7.53, 9.67], [3.77, 9.97, 10.03], [-1.89, 5.0, 11.38], [0.0, 7.1, 12.05], [0.0, 1.76, 12.16], [0.0, 5.78, 14.62], [0.0, 0.44, 14.73], [-1.89, 2.55, 15.31], [-1.89, 5.09, 16.74], [3.78, 7.56, 17.14], [-0.05, 2.52, 17.51], [-0.05, 5.04, 19.0], [-2.19, 7.14, 19.85], [3.76, 9.36, 19.56], [-1.92, 4.86, 33.26], [1.54, 12.82, 32.76], [-1.92, 4.86, 30.92], [3.42, 10.31, 30.26], [2.48, 11.56, 29.18], [0.28, 11.98, 28.48], [2.48, 11.57, 26.7], [-0.98, 3.61, 25.97], [3.43, 10.3, 24.93], [1.24, 10.73, 24.25], [3.44, 10.31, 22.3], [1.23, 10.73, 21.97], [0.59, 6.54, 33.26], [-1.61, 6.96, 32.76], [0.59, 6.53, 30.92], [0.28, 4.44, 30.26], [-0.66, 5.7, 29.18], [-2.86, 6.12, 28.48], [-0.66, 5.7, 26.69], [1.54, 5.27, 25.96], [0.28, 4.45, 24.92], [-1.93, 4.84, 24.22], [0.31, 4.44, 22.33], [-1.9, 4.89, 21.83], [3.11, 8.21, 33.26], [0.91, 8.63, 32.76], [3.11, 8.21, 30.92], [2.79, 6.12, 30.26], [1.85, 7.37, 29.18], [-0.35, 7.79, 28.48], [1.85, 7.37, 26.69], [4.05, 6.95, 25.95], [2.8, 6.11, 24.91], [0.62, 6.54, 24.23], [2.82, 6.1, 22.35], [0.6, 6.55, 21.92], [-0.04, 2.35, 33.26], [3.42, 10.31, 32.76], [-0.04, 2.35, 30.92], [5.31, 7.79, 30.26], [4.37, 9.05, 29.18], [2.17, 9.47, 28.48], [4.36, 9.05, 26.7], [-4.75, 8.63, 25.96], [5.3, 7.8, 24.91], [3.09, 8.22, 24.24], [5.28, 7.8, 22.42], [3.07, 8.2, 21.91], [2.48, 4.02, 33.26], [0.28, 4.44, 32.76], [2.48, 4.02, 30.92], [-3.5, 9.47, 30.26], [1.22, 3.18, 29.18], [-0.98, 3.6, 28.48], [1.22, 3.18, 26.71], [-2.24, 10.3, 25.97], [-3.5, 9.46, 24.93], [-0.04, 2.36, 24.25], [-3.51, 9.47, 22.25], [-0.05, 2.34, 21.98], [-0.67, 13.24, 33.26], [2.79, 6.12, 32.76], [-0.66, 13.24, 30.92], [-0.98, 11.14, 30.26], [-1.92, 12.4, 29.18], [1.54, 5.28, 28.48], [-1.92, 12.4, 26.69], [0.28, 11.98, 25.96], [-0.98, 11.14, 24.91], [2.47, 4.0, 24.25], [-0.97, 11.14, 22.4], [2.5, 4.03, 21.94], [-3.81, 7.37, 33.26], [5.31, 7.79, 32.76], [-3.81, 7.37, 30.92], [1.54, 12.82, 30.26], [0.59, 14.08, 29.18], [4.05, 6.95, 28.48], [0.59, 14.08, 26.68], [-2.87, 6.11, 25.94], [1.54, 12.82, 24.91], [-0.65, 13.23, 24.22], [1.55, 12.8, 22.25], [-0.64, 13.23, 21.86], [-1.29, 9.05, 33.26], [-3.5, 9.47, 32.76], [-1.29, 9.05, 30.92], [-1.61, 6.96, 30.26], [-2.55, 8.21, 29.18], [-4.75, 8.63, 28.48], [-2.56, 8.2, 26.68], [-0.35, 7.79, 25.96], [-1.6, 6.94, 24.93], [-3.81, 7.37, 24.19], [-1.59, 6.94, 22.46], [-3.83, 7.35, 21.79], [1.22, 10.73, 33.26], [-0.98, 11.14, 32.76], [1.22, 10.72, 30.92], [0.91, 8.63, 30.26], [-0.04, 9.89, 29.18], [-2.24, 10.31, 28.48], [-0.03, 9.89, 26.7], [2.16, 9.47, 25.97], [0.9, 8.64, 24.93], [-1.31, 9.05, 24.24], [0.88, 8.66, 22.33], [-1.33, 9.02, 21.91]], "largest_force_eV_per_A": 0.037}, "run_times": ["structure search with the learned potential PET-MAD and D3 (162 atoms): 207 s on 16 vCPUs (AMD EPYC).", "r²SCAN+rVV10 relaxation of a slab in our DFT code, 3 runs (54 to 162 atoms): 84 to 795 s each on 16 vCPUs (Intel Xeon).", "r²SCAN+rVV10 single point of a slab in our DFT code, 3 runs (54 to 162 atoms): 59 to 497 s each on 16 vCPUs (Intel Xeon)."]}